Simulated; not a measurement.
{"formula": "C7H5IO", "space_group": "P2_1/c", "property": "Bader charges", "method": {"name": "r²SCAN+rVV10, with Bader's analysis of the density", "program": "our DFT code", "known_error": "In our tests on over 100 crystals, our DFT code's and VASP's mean charges of an element differed by 0.01 e in the median, and by about 0.3 e at most, in perchlorates, where our DFT code's match a calculation with all the electrons."}, "notes": ["Sites are numbered by element in the order of the structure's list, and are given only where an element's atoms differ by 0.05 e or more.", "A Bader charge is not an oxidation state: in a salt it's usually smaller, and in an alloy it also counts how the atoms share the space.", "Our own script averages the atoms' charges, and gives any maximum of the density on a bond between two like atoms of a non-metal or metalloid to those atoms.", "The values leave out spin–orbit coupling.", "The remaining notes are on the crystal's structure and ground state.", "In a crystal of molecules, the gap in r²SCAN+rVV10 was typically 35 to 45% narrower than by G₀W₀ in our tests."], "values": {"mean_charges_e": {"C": 0.1, "H": 0.07, "O": -1.19, "I": 0.17}, "charges_of_unlike_sites_e": {"C1": 0.02, "C2": -0.02, "C3": -0.03, "C4": -0.03, "C5": -0.28, "C6": 0.02, "C7": 0.99}, "mean_basin_volumes_Å3": {"C": 10.2, "H": 6.4, "O": 17.7, "I": 44.9}}, "structure": {"cell": {"a": 7.778, "b": 12.708, "c": 6.734, "beta": 93.22}, "sites": [["C", "4e", 0.032, 0.1395, 0.0791], ["C", "4e", 0.0656, 0.103, 0.674], ["C", "4e", 0.0972, 0.6203, 0.7536], ["C", "4e", 0.1128, 0.637, 0.5504], ["C", "4e", 0.1929, 0.1233, 0.0041], ["C", "4e", 0.2106, 0.1039, 0.8022], ["C", "4e", 0.2519, 0.6255, 0.8865], ["H", "4e", 0.0175, 0.1537, 0.2356], ["H", "4e", 0.0775, 0.0885, 0.5169], ["H", "4e", 0.2393, 0.6485, 0.4937], ["H", "4e", 0.3362, 0.0892, 0.7462], ["H", "4e", 0.3732, 0.6381, 0.8109], ["O", "4e", 0.2529, 0.6199, 0.0676], ["I", "4e", 0.4144, 0.126, 0.1972]], "relaxed_in": "r²SCAN+rVV10", "starting_structure": "a measured one from the Crystallography Open Database"}, "ground_state": {"method": "r²SCAN+rVV10", "program": "our DFT code", "energy_above_hull_meV_per_atom": 242, "magnetic_order": "none"}, "notes_on_the_results": {"notes": ["The remaining notes are on the crystal's structure and ground state.", "Its volume ends 6% smaller than in the measured structure from which it began. The calculation leaves out thermal and zero-point expansion.", "The crystal's relaxation began in space group P2_1 with 56 atoms in the primitive cell, and ended within 0.03 Å of the higher symmetry of space group P2_1/c."]}, "run_times": {"this_property": ["Our DFT code, r²SCAN+rVV10 single point with Bader charges (56 atoms, 60 k-points): 52 s on 16 vCPUs (Intel Xeon)."]}}